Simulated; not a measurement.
{"formula": "YSc5Al3", "space_group": "P6_3/mcm", "property": "electric field gradients and quadrupole couplings", "method": {"name": "r²SCAN", "program": "dft", "known_error": "In our tests on 74 crystals, none a known magnet or with a U, 83 quadrupole couplings lay typically 10% from the measured ones, but small ones can be far off, and in four salts with nearly degenerate d orbitals Fe's Mössbauer splittings were mostly 1.6 to 3 times too large."}, "notes": ["The gradients are for atoms at rest. Vzz is the tensor's principal value of largest size. A coupling is the size of eQVzz/h, for the isotope's tabulated quadrupole moment Q (Stone, IAEA, INDC(NDS)-0833, 2021). A site's number counts its element's sites in the structure's order.", "The gradients are those of the magnetic state, whose order, uneven filling of the orbitals or slight distortion can give a site a gradient or an asymmetry that the structure's symmetry forbids. Where it makes a site's atoms differ, the largest is given. An NQR line leaves out the hyperfine field of that order, which would split it."], "caution": "Some of these results are doubtful; see the notes after them.", "structure": {"cell": {"a": 8.566, "c": 6.29}, "sites": [["Y", "2b", 0, 0, 0], ["Sc", "4d", "1/3", "2/3", 0], ["Sc", "6g", 0.3393, 0, 0.25], ["Al", "6g", 0.6659, 0, 0.25]], "relaxed_in": "r²SCAN", "starting_structure": "a calculated one from the Alexandria database"}, "values": {"sites": {"Y": {"Vzz_1e21_V_per_m2": 1.25, "asymmetry": 0.0}, "Sc1": {"Vzz_1e21_V_per_m2": -1.89, "asymmetry": 0.0, "isotope": "45Sc", "quadrupole_coupling_size_MHz": 10.0, "highest_NQR_line_MHz": 2.15}, "Sc2": {"Vzz_1e21_V_per_m2": 1.08, "asymmetry": 0.85, "isotope": "45Sc", "quadrupole_coupling_size_MHz": 5.75, "highest_NQR_line_MHz": 1.14}, "Al": {"Vzz_1e21_V_per_m2": 0.93, "asymmetry": 0.8, "Vzz_axis": "along c", "isotope": "27Al", "quadrupole_coupling_size_MHz": 3.3, "highest_NQR_line_MHz": 0.902}}}, "ground_state": {"method": "r²SCAN", "program": "dft", "energy_above_hull_meV_per_atom": 21, "magnetic_order": "ferromagnetic", "kind_of_order_is_decided_in_this_method": false}, "notes_on_the_results": {"notes": ["By Löwdin's projections, Al's p orbital along the axis of Vzz holds 0.92 electrons, and the two across it 0.97 each on average. These counts move charge from anions to cations, so they compare only between sites with like neighbours, and to about 0.03 electron. In our tests an imbalance of under 0.2 electron followed the gradient poorly.", "At Y, Sc1 and Sc2, a coarser mesh of k-points may change the gradient by up to a quarter, or by 0.04 × 10²¹ V/m² where it is small.", "Where the asymmetry is near 1, Vzz's sign and axis say little.", "The remaining notes are on the crystal's structure and ground state.", "The magnetic order is undecided, since the lowest states are too close to rank with confidence. DFT often gives a metal weak moments that the real one lacks, so this one's may not be real."]}, "run_times": {"this_property": ["r²SCAN single point with electric field gradients, 2 runs (18 atoms, spin-polarised): 31 s (288 k-points) and 76 s (640 k-points) on 16 vCPUs.", "r²SCAN single point (18 atoms, 288 k-points, spin-polarised): 44 s on 16 vCPUs (AMD EPYC).", "Together these used 40 vCPU-minutes."]}}